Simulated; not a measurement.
{"formula": "Ba2GeN", "space_group": "Pnma", "property": "magnetic moments under pressure", "method": {"name": "r²SCAN+rVV10, from cells of slightly less and more volume with the shape and atoms relaxed, at 0 K", "program": "dft", "known_error": "In our tests of r²SCAN on three strongly magnetic metals, the net moment's fall with pressure was within 12% of the measured one in two of them, but three times too small in YFe₂, and in 29 crystals whose d ln m/d ln V was 1 or more, another meta-GGA found no magnetic order in half, and typically differed by a factor of two in the rest."}, "caution": "Some of these results are doubtful; see the notes after them.", "structure": {"cell": {"a": 7.7, "b": 5.667, "c": 10.092}, "sites": [["Ba", "4c", 0.0267, 0.25, 0.2036], ["Ba", "4c", 0.1615, 0.25, 0.5742], ["Ge", "4c", 0.2326, 0.25, 0.9041], ["N", "4c", 0.3461, 0.25, 0.069]], "relaxed_in": "r²SCAN+rVV10", "starting_structure": "a calculated one from the Alexandria database"}, "values": {"log_moment_slope_with_log_volume": null, "hydrostatic_bulk_modulus_GPa": 36.5}, "ground_state": {"method": "r²SCAN+rVV10", "program": "dft", "energy_above_hull_meV_per_atom": 25, "magnetic_order": "ferromagnetic", "kind_of_order_is_decided_in_this_method": false}, "notes_on_the_results": {"notes": ["With 2% less and more volume (steps of 0.02 in ln V), and the shape and atoms relaxed, in the same magnetic order, the pressure changes by +0.78 and −0.68 GPa, which is a bulk modulus of 36.5 GPa. Each 1% of volume changes a by 0.62%, b by 0.21% and c by 0.16%.", "The integral of the spin density's size, which is 0.10 μB per atom, changes by +1.71% when squeezed and by −30.16% when stretched. Those make no single slope, as where the spin state changes. The squeezed side alone gives a d ln m/d ln V of −0.86 and the stretched side −15.08, and neither counts as a result.", "The remaining notes are on the crystal's structure and ground state.", "The magnetic order is undecided, since the lowest states are too close to rank with confidence. DFT often gives a metal weak moments that the real one lacks, so this one's may not be real."]}, "run_times": {"this_property": ["r²SCAN+rVV10 relaxation in a fixed cell, 8 runs (16 atoms, 210 k-points, spin-polarised): from 38 s (2 steps) to 3.6 min (3 steps) on 16 vCPUs, summing to 17 min."]}}